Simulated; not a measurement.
{"formula": "Ti5MoC6", "space_group": "C2/m", "property": "plasma frequency and Fermi velocity", "method": {"name": "r²SCAN", "program": "The DFT code and BoltzTraP2 26.3.1", "known_error": "In our tests on 28 metals, its plasma frequencies missed the measured ones by 13% in the median and were mostly too high, most of all in the magnets Fe and FeSn, at 1.7 and 2.6 times the measured."}, "notes": ["BoltzTraP2 interpolated the bands from 1241 irreducible k-points. The sums over the Fermi surface are at 300 K, without spin–orbit coupling. The plasma frequency is Drude's, unscreened. All electrons are taken to have one mean free path λ, which isn't calculated. Correlations that make electrons heavier are left out."], "structure": {"cell": {"a": 5.296, "b": 9.176, "c": 5.296, "beta": 109.46}, "sites": [["Ti", "2a", 0, 0, 0], ["Ti", "4g", 0, 0.3319, 0], ["Ti", "4h", 0, 0.1666, 0.5], ["Mo", "2d", 0, 0.5, 0.5], ["C", "4i", 0.2497, 0, 0.7502], ["C", "8j", 0.2498, 0.167, 0.2507]], "relaxed_in": "r²SCAN", "starting_structure": "a calculated one from the Alexandria database"}, "values": {"plasma_frequency_eV": 4.39, "rms_fermi_velocity_1e5_m_per_s": 4.84, "resistivity_times_mean_free_path_1e-16_ohm_m2": 13.1, "lowest_plasma_frequency_eV": 3.98, "highest_plasma_frequency_eV": 4.62, "resistivity_times_mean_free_path_along_best_axis_1e-16_ohm_m2": 12.0, "resistivity_times_mean_free_path_along_worst_axis_1e-16_ohm_m2": 15.5}, "ground_state": {"method": "r²SCAN", "program": "dft", "energy_above_hull_meV_per_atom": 18, "magnetic_order": "none"}, "notes_on_the_results": {"notes": ["The plasma frequency is 4.62 eV at 8° from the normal to the ab plane, 4.56 at 8° from a and 3.98 along b, with a root mean square of 4.39.", "The resistivity times λ is 12.0 × 10⁻¹⁶ Ω m² at 27° from c, 12.4 at 27° from the normal to the bc plane and 15.5 along b, with a harmonic mean of 13.1."]}, "run_times": {"this_property": ["r²SCAN single point with band energies, 5 runs (12 atoms, 420 k-points): from 9 s (bands at 183 k-points) to 16 s (bands at 1,241 k-points) on 16 vCPUs (AMD EPYC), summing to 59 s.", "BoltzTraP2, band interpolation and Boltzmann transport, 3 runs (12 atoms, 6 bands): from 4 s (183 irreducible k-points) to 11 s (1,241 irreducible k-points) on 4 vCPUs (AMD EPYC), summing to 20 s.", "Together these used 17 vCPU-minutes."]}}